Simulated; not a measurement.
{"molecule": "Ni(CO)3(NH3)", "what": "The cross section and rate for the ionisation of amminetricarbonylnickel by electrons, with its polarisability, in the gas", "formula": "C3H3NNiO3", "ligands": {"CO": "carbonyl", "NH3": "ammine"}, "about": "Each species is calculated as one molecule in vacuum, in its lowest form found. Molecules are chosen to fill series, and some have never been made.", "series": ["The ions of M(CO)3(NH3), in the gas", "The ions of Ni(CO)3L (L neutral), in the gas", "The ions of Ni(CO)ₙ(NH3), in the gas"], "method": {"structure": "The lowest form found of the neutral, a singlet, from starts that the learned potential OrbMol-v2 proposed. It was relaxed in ωB97X-D3(BJ), in PySCF.", "cross_section": "The binary-encounter-Bethe (BEB) model of Kim and Rudd (Phys. Rev. A 50, 3954), a formula with no fitted constant, on the binding and kinetic energies of Hartree–Fock orbitals from PySCF 2.15.1. Those are in def2-TZVP. The level with the largest share (77%) of the orbital that ωB97X-D3(BJ)'s ion lacks is moved to ωB97M-V's vertical ionisation energy, as is any that lies above that, and the others keep Hartree–Fock's energies, which are often too deep. The rates depend strongly on those levels, so they're rougher than the peak. It's the total over all the ions that a collision gives, but leaves out excitation followed by autoionisation. Orbitals of like energies are listed together. Atoms beyond Ne have that basis uncontracted, and SBKJC core potentials, after Huo and Kim (Chem. Phys. Lett. 319, 576). Ionisation from those cores is left out.", "on_G₀W₀'s_levels": "The same sum, on ωB97X-D3(BJ)'s orbitals in that basis, with their binding energies from PySCF's G₀W₀ (density-fitted, by analytic continuation), and with no level moved. Each estimates a band of the photoelectron spectrum, without spin–orbit coupling, though beyond about 20 eV a real band often breaks up into satellites. Levels that DFT puts deeper than 40 eV only keep DFT's energies, and are marked so. A level's make-up is Löwdin's, in the free atoms' orbitals.", "dipole_and_polarisability": "ωB97M-V without its VV10 term, in PySCF, with all electrons in x2c-TZVPPall and diffuse functions. The polarisability is the electronic part alone, from the dipole in small static fields."}, "checks_against_measurements": ["On 1 measured peak cross section of a transition metal's compound, BEB on Hartree–Fock's levels is off by 0.30 Å² (2.0%), but that is too few to judge. BEB on G₀W₀'s levels is off by 9.7%.", "The rates, and the cross sections away from the peak, aren't checked.", "On 23 measured first photoelectron bands of transition metals' compounds (mostly closed shells), G₀W₀ is off by a mean of 0.25 eV (2.6%) and at most 0.7 eV, which passes the limit of 5% that was set beforehand. Their deeper levels aren't checked.", "On 16 measured polarisabilities (of hydrides, halides, three metallocenes and OsO4), ωB97M-V is off by a mean of 0.31 Å³ (3.6%), which passes the limit of 6% that was set beforehand, as do its trends. It had no case like this one, so this counts as unchecked."], "doubts": ["Some of these results are doubtful; see the notes after them."], "vertical_ionisation_energy_eV": {"ωB97M-V": 7.33, "PBE0-D3(BJ)": 7.47, "r²SCAN-D4": 8.0, "B2GP-PLYP-D3(BJ)": 9.52, "CCSD(T)": 7.9}, "Hartree–Fock_orbitals_[binding_eV,kinetic_eV,electrons]": [[9.3, 162.5, 4, "moved to the ionisation energy"], [9.5, 173.5, 2], [11.4, 206.3, 4], [14.2, 63.7, 2], [16.6, 74.3, 4], [16.9, 55.2, 12], [18.0, 48.9, 2], [18.6, 36.5, 4], [21.4, 69.5, 6], [32.5, 49.1, 2], [40.6, 77.7, 6], [84.6, 125.7, 6], [130.5, 66.3, 2], [309.0, 436.2, 6], [424.4, 601.9, 2], [561.5, 794.4, 6]], "BEB_cross_section_Å²": {"8 eV": 0.0976, "10 eV": 0.429, "12 eV": 0.827, "15 eV": 1.49, "20 eV": 3.3, "30 eV": 7.51, "50 eV": 11.9, "70 eV": 13.6, "100 eV": 14.3, "200 eV": 12.9, "500 eV": 8.49, "1000 eV": 5.43}, "its_peak": {"eV": 104, "Å²": 14.3}, "BEB_rate_coefficient_for_Maxwellian_electrons_m³_per_s": {"kT = 2 eV": {"value": 4.8e-16, "with_the_methods'_highest_and_lowest_ionisation_energies": [1.8e-16, 4.8e-16]}, "kT = 3 eV": {"value": 2.7e-15, "with_the_methods'_highest_and_lowest_ionisation_energies": [1.5e-15, 2.7e-15]}, "kT = 5 eV": {"value": 1.5e-14, "with_the_methods'_highest_and_lowest_ionisation_energies": [1.1e-14, 1.5e-14]}, "kT = 10 eV": {"value": 7.7e-14, "with_the_methods'_highest_and_lowest_ionisation_energies": [6.6e-14, 7.7e-14]}}, "on_G₀W₀'s_levels": {"G₀W₀_levels_[binding_eV,kinetic_eV,electrons,make-up]": [[7.5, 172.2, 6, "65% Ni 3d"], [8.4, 203.7, 4, "87% Ni 3d"], [12.7, 64.7, 2, "75% N 2p"], [14.2, 78.4, 4, "32% C 2s, 24% C 2p"], [15.4, 55.3, 12, "67% O 2p, 29% C 2p"], [15.8, 52.6, 2, "36% O 2p, 24% C 2p"], [17.8, 37.4, 4, "65% N 2p, 31% H 1s"], [18.5, 72.0, 4, "55% O 2p, 20% O 2s"], [18.7, 61.5, 2, "37% O 2p, 27% C 2s"], [28.9, 50.1, 2, "60% N 2s, 35% H 1s"], [34.4, 78.9, 6, "58% O 2s"], [73.1, 125.6, 6, "99% Ni 3p", "DFT's"], [114.0, 66.1, 2, "97% Ni 3s", "DFT's"], [282.4, 435.4, 6, "100% C 1s", "DFT's"], [393.3, 601.4, 2, "100% N 1s", "DFT's"], [524.7, 793.7, 6, "100% O 1s", "DFT's"]], "BEB_cross_section_Å²": {"8 eV": 0.0974, "10 eV": 0.67, "12 eV": 1.26, "15 eV": 2.16, "20 eV": 4.95, "30 eV": 9.84, "50 eV": 14.7, "70 eV": 16.4, "100 eV": 17.0, "200 eV": 15.1, "500 eV": 9.86, "1000 eV": 6.28}, "its_peak": {"eV": 98, "Å²": 17.0}, "BEB_rate_coefficient_for_Maxwellian_electrons_m³_per_s": {"kT = 2 eV": 7.1e-16, "kT = 3 eV": 4e-15, "kT = 5 eV": 2.1e-14, "kT = 10 eV": 1e-13}, "agreement": "Its first level, at 7.50 eV, is 2% above ωB97M-V's vertical ionisation energy without its spin–orbit shift. Its peak is 19% above that on Hartree–Fock's levels, and its rate at kT = 3 eV is 48% above theirs."}, "in_ωB97M-V": {"dipole_moment_D": 4.73, "mean_polarisability_Å³": 12.8}, "atoms_in_ωB97X-D3(BJ)_Å": "Ni 0.000 0.000 0.000; C -0.131 -0.204 -1.789; O -0.182 -0.267 -2.925; C -0.960 1.411 0.588; O -1.525 2.344 0.917; C 1.718 0.066 0.551; O 2.810 0.167 0.860; N -0.863 -1.741 0.886; H -0.379 -2.580 0.589; H -1.837 -1.838 0.627; H -0.815 -1.698 1.897", "notes_on_the_results": {"doubts": ["ωB97M-V is 0.57 eV from CCSD(T) for the vertical ionisation energy, so the main value is unsure.", "CCSD(T) is unsure, since its triples move it by 1.01 eV for the vertical ionisation energy.", "The double hybrid lies 1.52 eV outside the other functionals' range for the vertical ionisation energy. Either side may be wrong, as where one determinant describes a species badly.", "In B2GP-PLYP-D3(BJ), Ni(CO)3(NH3)⁺ at the neutral's structure slid away from the electronic state that it started in."]}, "run_times": ["ωB97X-D3(BJ) relaxations of a neutral species, with its vibrations, and its single points in four functionals and with spin–orbit coupling, and its ions at that structure, its Hartree–Fock orbitals and its dipole in small fields, in PySCF (11 atoms): 1,076 s on 8 vCPUs (Intel Xeon).", "ωB97X-D3(BJ) single points of a neutral and its cation, with the neutral's Hartree–Fock orbitals and G0W0 levels, in PySCF (11 atoms): 130 s on 8 vCPUs (AMD EPYC)."]}